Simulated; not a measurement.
{"material": "P6₃/m Nb₃Te₄(10-10) on I4/mmm WSi₂(001)", "family": "joints between two conductors", "design": {"substrate": "WSi2", "film": "Nb3Te4", "fit": 1}, "method": "One abrupt interface between two stoichiometric slabs in vacuum, at 0 K, with the film strained to the substrate. Each crystal was relaxed beforehand in r²SCAN+rVV10 in VASP. The learned potential PET-MAD ranked its faces and endings, and with D3 chose the arrangement, and but for a ferromagnet set the film's thinning and inner displacements and each slab's far face, which DFT holds as they are. r²SCAN+rVV10 in our DFT code (PAW, 480 eV, dipole correction) relaxed up to 6 Å on each side of the interface, and the same atoms of each slab alone, for up to three pairs of endings. The values are those of the pair with the highest work of separation less what its two cuts cost in the potential.", "check_against_measurements": {"summary": "The works were compared with published values for 30 pairs. The 6 pairs of solid elements, whose values rest on estimated surface energies, were 0.27 J/m² off (root mean square), but the 24 of a metal on a carbide, nitride or boride, mostly measured as liquid drops and then raised by 28% (the median by which the solid metals' calculated surface energies exceed their liquids' measured surface tensions), were 1.3 J/m² too high on average, and their differences hardly beat predicting none (1.15 against 1.26 J/m²). The work functions of 41 faces, nearly all of elements, were 0.31 eV off, and 0.11 eV too low on average. Works between other compounds, and the distance, are unchecked. About a fifth of the library was added after this comparison: most of its magnets, ordered alloys and semimetals, every crystal of over 24 atoms, and those with Pr, Nd or a noble gas.", "properties": {"work of separation": {"bar": "missed, with an error in a change of 1.18 J/m², against a bar of 0.45 and 1.44 for predicting no change", "least_change_taken_as_resolved": "1.45 J/m²"}, "contact potential": {"bar": "missed, with an error in a change of 0.41 eV, against a bar of 0.30 and 0.82 for predicting no change", "least_change_taken_as_resolved": "0.45 eV"}}}, "known_limit": "Where a line on other endings gives only their values, their warnings weren't printed. Such an ending may have a field, charge in its bands, next to no gap or rearranged atoms, as about half of those in a test of junctions did.", "warnings": ["Nothing tests whether the two crystals would react, or whether this interface could be grown. Other faces, endings or oxygen contents can give very different values."], "substrate": {"formula": "WSi2", "space_group": "I4/mmm", "lattice_lengths_A": [3.204, 3.204, 7.795], "face": "(001)", "cells_in_the_ending": 1, "outer_planes_before_relaxing": "Si, W at 1.3 Å, Si at 2.6 Å", "bare_work_function_eV": 4.61}, "film": {"formula": "Nb3Te4", "space_group": "P6_3/m", "lattice_lengths_A": [10.752, 10.752, 3.648], "face": "(10-10)", "cells_in_the_ending": 1, "outer_planes_before_relaxing": "Nb, Te at 0.3 Å, Te at 1.5 Å, Nb at 1.9 Å", "bare_work_function_eV": 3.62}, "fit": "4 cells of Nb₃Te₄(10-10) on 15 of WSi₂(001), with [0001] along [120], in 153.9 Å² and 247 atoms; the film is strained by −0.1% and −1.8% in the plane and +0.9% along its normal", "values": {"work_of_separation_J_per_m2": 1.68, "shortest_distance_across_A": 2.45, "contact_potential_eV": -1.0}, "standard_errors": {}, "definitions": {"work_of_separation_J_per_m2": "The energy to part the interface into two relaxed slabs, with the film still strained.", "shortest_distance_across_A": "The shortest distance between an atom of the substrate and one of the film.", "contact_potential_eV": "The film's work function less the substrate's, on the bare faces that join."}, "search": ["the learned potential PET-MAD, with D3's dispersion, relaxed 32 placings of 2 pairs of endings, and has a work of separation of 1.80 J/m² for this one", "WSi₂ ends, before relaxing and in one cell of its face, in Si, W at 1.3 Å, Si at 2.6 Å", "Nb₃Te₄ ends, before relaxing and in one cell of its face, in Nb, Te at 0.3 Å, Te at 1.5 Å, Nb at 1.9 Å"], "other_endings": ["in the same DFT with Nb₃Te₄ ending in Te, Te₂ at 0.6 Å, Nb at 1.1 Å, Nb₂ at 2.1 Å, which ranks 0.82 J/m² behind: contact potential +0.07 eV and work of separation 0.86 J/m²"], "bonding": "shortest distance across 2.45 Å (Nb–Si, the film's atom first); contacts within 1.17 times their covalent radii and 0.7 Å of both atoms' shortest: Nb–Si 7.8 per nm² at 2.45–3.14 Å, Te–Si 2.6 per nm² at 2.64–2.75 Å, Nb–W 1.3 per nm² at 3.19–3.23 Å", "structure": {"cell_A": [[3.204, 6.407, 0.0], [-19.222, 9.611, 0.0], [0.0, 0.0, 43.2]], "symbols": "Si W Si Si W Si Si W Si Si W Si Si W Si Si W Si Si W Si Si W Si Si W Si Si W Si Si W Si Si W Si Si W Si Si W Si Si W Si Si W Si Si W Si Si W Si Si W Si Si W Si Si W Si Si W Si Si W Si Si W Si Si W Si Si W Si Si W Si Si W Si Si W Si Si W Si Si W Si Si W Si Si W Si Si W Si Si W Si Si W Si Si W Si Si W Si Si W Si Si W Si Si W Si Si W Si Si W Si Si W Si Si W Si Te Te Te Nb Nb Nb Nb Te Te Te Nb Te Te Nb Te Te Te Nb Nb Nb Nb Te Te Te Nb Te Te Nb Te Te Te Nb Nb Nb Nb Te Te Te Nb Te Te Nb Te Te Te Nb Nb Nb Nb Te Te Te Nb Te Te Nb Te Te Te Nb Nb Nb Nb Te Te Te Nb Te Te Nb Te Te Te Nb Nb Nb Nb Te Te Te Nb Te Te Nb Te Te Te Nb Nb Nb Nb Te Te Te Nb Te Te Nb Te Te Te Nb Nb Nb Nb Te Te Te Nb Te Te Nb", "substrate_atoms": 135, "positions_from_the_learned_potential_A": [[-14.41, 11.21, 6.94], [-16.02, 9.61, 8.22], [-14.41, 11.21, 9.47], [-16.02, 9.61, 10.77], [-14.42, 11.21, 12.06], [-16.02, 9.62, 13.35], [-14.43, 11.24, 14.66], [-16.02, 9.62, 15.93], [-14.39, 11.22, 17.19], [-14.41, 14.41, 6.94], [-16.02, 12.81, 8.22], [-14.41, 14.41, 9.47], [-16.02, 12.81, 10.77], [-14.42, 14.42, 12.06], [-16.03, 12.82, 13.35], [-14.41, 14.4, 14.65], [-16.04, 12.81, 15.95], [-14.42, 14.41, 17.18], [-11.21, 8.01, 6.94], [-12.81, 6.41, 8.22], [-11.21, 8.01, 9.47], [-9.61, 12.81, 10.77], [-11.21, 8.01, 12.06], [-12.79, 6.42, 13.35], [-11.18, 8.04, 14.66], [-12.77, 6.46, 15.91], [-11.15, 8.34, 17.22], [-11.21, 11.21, 6.94], [-12.81, 9.61, 8.22], [-11.21, 11.21, 9.47], [-12.81, 9.61, 10.77], [-11.21, 11.21, 12.06], [-12.8, 9.62, 13.34], [-11.18, 11.26, 14.63], [-12.81, 9.67, 15.85], [-11.14, 11.2, 17.13], [-14.41, 8.01, 6.94], [-12.81, 12.81, 8.22], [-14.41, 8.01, 9.47], [-12.81, 12.81, 10.77], [-14.42, 8.01, 12.06], [-12.81, 12.82, 13.35], [-14.4, 8.02, 14.63], [-12.8, 12.84, 15.91], [-14.36, 8.06, 17.12], [-8.0, 8.01, 6.94], [-9.61, 6.41, 8.22], [-8.01, 8.01, 9.47], [-9.61, 6.41, 10.77], [-8.01, 8.01, 12.06], [-9.6, 6.43, 13.37], [-8.0, 8.03, 14.69], [-9.6, 6.45, 15.96], [-8.1, 8.16, 17.28], [-8.0, 11.21, 6.94], [-9.61, 9.61, 8.22], [-8.01, 11.21, 9.47], [-9.61, 9.61, 10.77], [-8.01, 11.21, 12.06], [-9.59, 9.62, 13.34], [-7.97, 11.25, 14.66], [-9.57, 9.69, 15.86], [-7.97, 11.22, 17.23], [-4.8, 4.8, 6.94], [-6.4, 3.2, 8.22], [-4.8, 4.8, 9.47], [-3.2, 9.61, 10.77], [-4.81, 4.81, 12.06], [-3.21, 9.6, 13.36], [-4.81, 4.77, 14.65], [-3.2, 9.59, 15.95], [-4.79, 4.78, 17.15], [-4.8, 8.01, 6.94], [-6.4, 6.41, 8.22], [-4.8, 8.01, 9.47], [-6.41, 6.41, 10.77], [-4.81, 8.01, 12.06], [-6.41, 6.41, 13.37], [-4.82, 8.0, 14.67], [-6.43, 6.43, 15.98], [-4.79, 8.01, 17.19], [-8.0, 4.8, 6.94], [-6.4, 9.61, 8.22], [-8.01, 4.8, 9.47], [-6.41, 9.61, 10.77], [-8.01, 4.81, 12.06], [-6.4, 9.62, 13.36], [-8.01, 4.83, 14.69], [-6.39, 9.63, 15.91], [-8.05, 4.83, 17.23], [-1.6, 4.8, 6.94], [-3.2, 3.2, 8.22], [-1.6, 4.8, 9.47], [-3.2, 3.2, 10.77], [-1.6, 4.81, 12.06], [-3.2, 3.18, 13.36], [-1.62, 4.76, 14.66], [-3.18, 3.15, 15.94], [-1.6, 4.81, 17.23], [-1.6, 8.01, 6.94], [-3.2, 6.41, 8.22], [-1.6, 8.01, 9.47], [-3.2, 6.41, 10.77], [-1.6, 8.01, 12.06], [-3.2, 6.39, 13.35], [-1.61, 7.99, 14.66], [-3.23, 6.37, 15.88], [-1.56, 7.88, 17.19], [-17.61, 11.21, 6.94], [-19.22, 9.61, 8.22], [-17.62, 11.21, 9.47], [-16.02, 16.02, 10.77], [-17.62, 11.21, 12.06], [3.2, 6.4, 13.34], [-17.63, 11.21, 14.67], [-16.0, 15.97, 15.87], [-17.68, 11.21, 17.21], [1.61, 4.8, 6.94], [0.0, 3.2, 8.22], [1.61, 4.8, 9.47], [0.0, 3.2, 10.77], [1.6, 4.81, 12.06], [-0.01, 3.19, 13.36], [1.58, 4.76, 14.67], [-0.02, 3.15, 15.93], [1.61, 4.82, 17.26], [-1.6, 1.6, 6.94], [0.0, 6.41, 8.22], [-1.6, 1.6, 9.47], [0.0, 6.41, 10.77], [-1.6, 1.6, 12.06], [-0.0, 6.39, 13.34], [-1.6, 1.57, 14.66], [-0.05, 6.34, 15.86], [-1.67, 1.23, 17.21], [-16.6, 13.95, 36.26], [-1.12, 4.2, 35.94], [-4.72, 6.0, 35.72], [-2.12, 6.71, 34.99], [-16.83, 12.06, 34.28], [0.99, 5.15, 34.16], [-3.93, 5.61, 33.02], [-1.27, 6.28, 32.43], [-5.11, 8.2, 32.57], [0.81, 3.24, 32.14], [-16.21, 11.74, 30.41], [-4.1, 5.71, 30.08], [-16.7, 13.99, 28.85], [-4.59, 7.95, 28.52], [-2.28, 6.82, 26.9], [-15.6, 11.44, 26.35], [-0.17, 3.76, 26.3], [-16.76, 14.04, 25.82], [-2.55, 4.94, 24.86], [-3.83, 7.55, 24.67], [0.79, 3.34, 23.7], [-15.81, 13.63, 23.2], [-0.35, 5.94, 23.18], [-4.11, 5.72, 22.67], [-1.83, 4.8, 21.09], [0.69, 3.62, 20.47], [-2.44, 7.13, 19.66], [0.08, 5.94, 19.03], [-6.99, 9.14, 36.26], [-10.73, 9.01, 35.94], [-14.33, 10.81, 35.72], [-11.73, 11.51, 34.99], [-7.22, 7.25, 34.28], [-8.62, 9.95, 34.16], [-13.54, 10.42, 33.02], [-10.88, 11.09, 32.43], [-14.72, 13.01, 32.57], [-8.81, 8.04, 32.14], [-6.6, 6.94, 30.41], [-13.71, 10.51, 30.08], [-7.09, 9.18, 28.85], [-14.2, 12.76, 28.52], [-11.89, 11.63, 26.9], [-5.99, 6.64, 26.35], [-9.79, 8.56, 26.3], [-7.15, 9.24, 25.82], [-12.17, 9.74, 24.86], [-13.45, 12.35, 24.67], [-8.85, 7.98, 23.7], [-6.22, 8.67, 23.24], [-9.99, 10.53, 23.25], [-13.69, 10.46, 22.64], [-11.28, 9.1, 21.09], [-8.91, 7.69, 20.55], [-11.84, 11.37, 19.68], [-9.4, 9.93, 19.02], [-18.2, 10.75, 36.26], [0.48, 7.41, 35.94], [-3.11, 9.21, 35.72], [-3.72, 3.5, 34.99], [-15.23, 15.26, 34.28], [-0.61, 1.94, 34.16], [-2.33, 8.81, 33.02], [-2.87, 3.08, 32.43], [-6.71, 5.0, 32.57], [2.41, 6.44, 32.14], [-14.61, 14.95, 30.41], [-2.5, 8.91, 30.08], [-18.3, 10.78, 28.85], [-6.19, 4.75, 28.52], [-3.88, 3.62, 26.9], [-14.0, 14.65, 26.35], [1.43, 6.96, 26.3], [-18.36, 10.84, 25.82], [-0.95, 8.14, 24.86], [-5.44, 4.34, 24.67], [2.39, 6.55, 23.7], [-17.4, 10.43, 23.2], [-1.96, 2.74, 23.19], [-2.51, 8.92, 22.67], [-0.22, 7.99, 21.08], [2.28, 6.85, 20.47], [-4.03, 3.91, 19.69], [-1.56, 2.84, 19.06], [-8.59, 5.94, 36.26], [-9.13, 12.21, 35.94], [-12.72, 14.01, 35.72], [-13.33, 8.31, 34.99], [-5.61, 10.46, 34.28], [-10.22, 6.75, 34.16], [-11.94, 13.62, 33.02], [-12.48, 7.88, 32.43], [-16.33, 9.81, 32.57], [-7.2, 11.25, 32.14], [-5.0, 10.14, 30.41], [-12.11, 13.72, 30.08], [-8.69, 5.98, 28.85], [-15.8, 9.55, 28.52], [-13.49, 8.42, 26.9], [-4.39, 9.84, 26.35], [-8.18, 11.77, 26.3], [-8.75, 6.03, 25.82], [-10.56, 12.95, 24.86], [-15.05, 9.15, 24.67], [-7.25, 11.19, 23.7], [-7.82, 5.46, 23.24], [-11.6, 7.35, 23.24], [-12.1, 13.66, 22.64], [-9.67, 12.27, 21.11], [-7.26, 10.88, 20.59], [-13.44, 8.12, 19.67], [-11.1, 6.71, 19.08]], "relaxed_positions_A": [[-14.41, 11.21, 6.94], [-16.02, 9.61, 8.22], [-14.41, 11.21, 9.47], [-16.02, 9.61, 10.77], [-14.42, 11.21, 12.06], [-16.02, 9.61, 13.37], [-14.43, 11.25, 14.69], [-16.03, 9.62, 15.94], [-14.43, 11.24, 17.23], [-14.41, 14.41, 6.94], [-16.02, 12.81, 8.22], [-14.41, 14.41, 9.47], [-16.02, 12.81, 10.77], [-14.42, 14.42, 12.06], [-16.03, 12.82, 13.37], [-14.4, 14.39, 14.67], [-16.03, 12.79, 15.97], [-14.4, 14.36, 17.19], [-11.21, 8.01, 6.94], [-12.81, 6.41, 8.22], [-11.21, 8.01, 9.47], [-9.61, 12.81, 10.77], [-11.21, 8.01, 12.06], [-12.8, 6.43, 13.36], [-11.18, 8.05, 14.68], [-12.78, 6.48, 15.96], [-11.13, 8.33, 17.22], [-11.21, 11.21, 6.94], [-12.81, 9.61, 8.22], [-11.21, 11.21, 9.47], [-12.81, 9.61, 10.77], [-11.21, 11.21, 12.06], [-12.8, 9.63, 13.35], [-11.17, 11.27, 14.64], [-12.81, 9.7, 15.89], [-11.11, 11.18, 17.17], [-14.41, 8.01, 6.94], [-12.81, 12.81, 8.22], [-14.41, 8.01, 9.47], [-12.81, 12.81, 10.77], [-14.42, 8.01, 12.06], [-12.81, 12.82, 13.36], [-14.4, 8.03, 14.64], [-12.75, 12.85, 15.95], [-14.32, 8.1, 17.14], [-8.0, 8.01, 6.94], [-9.61, 6.41, 8.22], [-8.01, 8.01, 9.47], [-9.61, 6.41, 10.77], [-8.01, 8.01, 12.06], [-9.59, 6.42, 13.37], [-8.01, 8.02, 14.7], [-9.59, 6.45, 16.01], [-8.15, 8.17, 17.33], [-8.0, 11.21, 6.94], [-9.61, 9.61, 8.22], [-8.01, 11.21, 9.47], [-9.61, 9.61, 10.77], [-8.01, 11.21, 12.06], [-9.6, 9.62, 13.34], [-7.97, 11.24, 14.68], [-9.58, 9.69, 15.86], [-8.0, 11.24, 17.24], [-4.8, 4.8, 6.94], [-6.4, 3.2, 8.22], [-4.8, 4.8, 9.47], [-3.2, 9.61, 10.77], [-4.81, 4.81, 12.06], [-3.22, 9.6, 13.38], [-4.83, 4.77, 14.68], [-3.2, 9.59, 16.0], [-4.82, 4.78, 17.2], [-4.8, 8.01, 6.94], [-6.4, 6.41, 8.22], [-4.8, 8.01, 9.47], [-6.41, 6.41, 10.77], [-4.81, 8.01, 12.06], [-6.41, 6.41, 13.37], [-4.82, 7.99, 14.69], [-6.42, 6.4, 15.96], [-4.81, 7.98, 17.19], [-8.0, 4.8, 6.94], [-6.4, 9.61, 8.22], [-8.01, 4.8, 9.47], [-6.41, 9.61, 10.77], [-8.01, 4.81, 12.06], [-6.41, 9.61, 13.37], [-8.02, 4.81, 14.71], [-6.42, 9.6, 15.96], [-8.05, 4.83, 17.26], [-1.6, 4.8, 6.94], [-3.2, 3.2, 8.22], [-1.6, 4.8, 9.47], [-3.2, 3.2, 10.77], [-1.6, 4.81, 12.06], [-3.21, 3.18, 13.37], [-1.63, 4.74, 14.68], [-3.19, 3.13, 16.02], [-1.54, 4.77, 17.24], [-1.6, 8.01, 6.94], [-3.2, 6.41, 8.22], [-1.6, 8.01, 9.47], [-3.2, 6.41, 10.77], [-1.6, 8.01, 12.06], [-3.2, 6.39, 13.37], [-1.62, 7.99, 14.66], [-3.23, 6.34, 15.93], [-1.56, 7.83, 17.2], [-17.61, 11.21, 6.94], [-19.22, 9.61, 8.22], [-17.62, 11.21, 9.47], [-16.02, 16.02, 10.77], [-17.62, 11.21, 12.06], [3.19, 6.4, 13.36], [-17.63, 11.2, 14.68], [-16.02, 15.96, 15.91], [-17.69, 11.22, 17.22], [1.61, 4.8, 6.94], [0.0, 3.2, 8.22], [1.61, 4.8, 9.47], [0.0, 3.2, 10.77], [1.6, 4.81, 12.06], [-0.0, 3.19, 13.36], [1.58, 4.75, 14.68], [-0.01, 3.15, 15.94], [1.59, 4.83, 17.27], [-1.6, 1.6, 6.94], [0.0, 6.41, 8.22], [-1.6, 1.6, 9.47], [0.0, 6.41, 10.77], [-1.6, 1.6, 12.06], [-0.01, 6.39, 13.34], [-1.6, 1.57, 14.68], [-0.06, 6.33, 15.87], [-1.76, 1.25, 17.21], [-16.6, 13.98, 36.27], [-1.11, 4.23, 35.96], [-4.71, 6.03, 35.73], [-2.11, 6.74, 35.0], [-16.82, 12.09, 34.29], [1.0, 5.18, 34.17], [-3.92, 5.64, 33.03], [-1.26, 6.31, 32.45], [-5.11, 8.23, 32.59], [0.81, 3.27, 32.15], [-16.2, 11.77, 30.42], [-4.1, 5.74, 30.1], [-16.7, 14.02, 28.86], [-4.59, 7.98, 28.54], [-2.28, 6.85, 26.91], [-15.59, 11.47, 26.36], [-0.17, 3.79, 26.31], [-16.76, 14.07, 25.84], [-2.55, 4.97, 24.88], [-3.83, 7.58, 24.69], [0.82, 3.35, 23.74], [-15.77, 13.64, 23.24], [-0.34, 5.96, 23.2], [-4.08, 5.75, 22.68], [-1.82, 4.88, 21.03], [0.71, 3.67, 20.54], [-2.46, 7.23, 19.64], [0.12, 5.96, 19.08], [-6.99, 9.17, 36.27], [-10.72, 9.04, 35.96], [-14.32, 10.84, 35.73], [-11.72, 11.54, 35.0], [-7.21, 7.28, 34.29], [-8.61, 9.98, 34.17], [-13.53, 10.45, 33.03], [-10.88, 11.12, 32.45], [-14.72, 13.04, 32.59], [-8.8, 8.07, 32.15], [-6.59, 6.97, 30.42], [-13.71, 10.54, 30.1], [-7.09, 9.21, 28.86], [-14.2, 12.79, 28.54], [-11.89, 11.66, 26.91], [-5.98, 6.67, 26.36], [-9.78, 8.59, 26.31], [-7.15, 9.27, 25.84], [-12.16, 9.77, 24.88], [-13.44, 12.38, 24.69], [-8.83, 8.0, 23.74], [-6.19, 8.69, 23.27], [-9.99, 10.56, 23.23], [-13.67, 10.48, 22.65], [-11.37, 9.16, 21.07], [-9.0, 7.74, 20.61], [-11.88, 11.45, 19.68], [-9.41, 9.96, 19.04], [-18.2, 10.78, 36.27], [0.49, 7.44, 35.96], [-3.11, 9.24, 35.73], [-3.71, 3.53, 35.0], [-15.22, 15.29, 34.29], [-0.6, 1.97, 34.17], [-2.32, 8.84, 33.03], [-2.87, 3.11, 32.45], [-6.71, 5.03, 32.59], [2.41, 6.47, 32.15], [-14.6, 14.98, 30.42], [-2.5, 8.94, 30.1], [-18.3, 10.81, 28.86], [-6.19, 4.78, 28.54], [-3.88, 3.65, 26.91], [-13.99, 14.68, 26.36], [1.43, 6.99, 26.31], [-18.36, 10.87, 25.84], [-0.95, 8.17, 24.88], [-5.43, 4.37, 24.69], [2.42, 6.57, 23.73], [-17.37, 10.43, 23.24], [-1.94, 2.77, 23.18], [-2.47, 8.93, 22.68], [-0.16, 7.99, 21.07], [2.36, 6.83, 20.51], [-3.97, 3.91, 19.66], [-1.45, 2.81, 19.07], [-8.59, 5.97, 36.27], [-9.12, 12.24, 35.96], [-12.72, 14.04, 35.73], [-13.32, 8.34, 35.0], [-5.61, 10.49, 34.29], [-10.21, 6.78, 34.17], [-11.93, 13.65, 33.03], [-12.48, 7.91, 32.45], [-16.32, 9.84, 32.59], [-7.2, 11.28, 32.15], [-4.99, 10.17, 30.42], [-12.11, 13.75, 30.1], [-8.69, 6.01, 28.86], [-15.8, 9.58, 28.54], [-13.49, 8.45, 26.91], [-4.38, 9.87, 26.36], [-8.18, 11.8, 26.31], [-8.75, 6.06, 25.84], [-10.56, 12.98, 24.88], [-15.04, 9.18, 24.69], [-7.23, 11.22, 23.73], [-7.79, 5.48, 23.27], [-11.59, 7.38, 23.23], [-12.08, 13.68, 22.66], [-9.68, 12.34, 21.1], [-7.27, 10.9, 20.61], [-13.54, 8.18, 19.66], [-11.15, 6.73, 19.09]], "largest_force_eV_per_A": 0.072}, "run_times": ["structure search with the learned potential PET-MAD and D3 (247 atoms): 318 s on 16 vCPUs (AMD EPYC).", "r²SCAN+rVV10 relaxation of a slab in our DFT code, 5 runs (112 to 247 atoms): 166 to 1,636 s each on 16 vCPUs (AMD EPYC).", "r²SCAN+rVV10 single point of a slab in our DFT code, 2 runs (247 atoms): 421 to 475 s each on 60 vCPUs (AMD EPYC).", "r²SCAN+rVV10 single point of a slab in our DFT code, 3 runs (112 to 135 atoms): 188 to 383 s each on 16 vCPUs (AMD EPYC)."]}